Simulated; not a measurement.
{"formula": "Mg2Pd3In3", "space_group": "P6_3/mcm", "property": "optical response and colour of a metal", "method": {"name": "r²SCAN", "program": "dft", "known_error": "In our tests on 21 metals, its reflectance near 633 nm missed the measured one by 4 percentage points in the median, but by 19 to 28 in copper, TiN and AuAl₂, and in an earlier test by 38 in VN."}, "notes": ["The spectrum is that of independent particles, without local fields or spin–orbit coupling. The free electrons' damping isn't calculated, but taken as 0.1 eV. The transitions between bands are smeared by 0.1 eV, and their lifetimes, which would smooth peaks and dips, are left out.", "A reflectance is a flat surface's at normal incidence, and the colour is that of its mirror reflection in daylight. They and ε are means over polarisations. The film is free-standing and has that mean ε, and the sunlight is AM1.5G. The sphere is far smaller than the wavelength, and a value for a range is a mean over photon energy.", "The lowest plasmon is taken as the first energy at which ε₁ rises through zero with an ε₂ under 2, or under 5 if that zero is sharp. The strongest peak of energy loss can lie far higher. Over 8 eV ε₁ often grazes zero, so the plasmon can be many eV wide, and another zero could have counted. Its energy hasn't been tested against measurement."], "structure": {"cell": {"a": 7.765, "c": 5.681}, "sites": [["Mg", "4d", "1/3", "2/3", 0], ["Pd", "6g", 0.3978, 0, 0.25], ["In", "6g", 0.7499, 0, 0.25]], "relaxed_in": "r²SCAN", "starting_structure": "a calculated one from the Alexandria database"}, "values": {"unscreened_plasma_energy_of_free_electrons_eV": 4.69, "least_unscreened_plasma_energy_over_polarisations_eV": 4.62, "polarisation_of_plasmon_and_onset": "none, as they are those of the mean ε", "lowest_plasmon_eV": 11.91, "interband_onset_eV": null, "reflectance_percent": {"450 nm": 65, "550 nm": 69, "633 nm": 73, "650 nm": 73}, "permittivity_at_633_nm": {"ε1": -20, "ε2": 28}, "interband_ε2": {"0.5 eV": 65, "0.75 eV": 46, "1 eV": 40, "1.25 eV": 36, "1.5 eV": 37, "2 eV": 25, "3 eV": 9.8, "5 eV": 4.9}, "plasmonic_quality_−ε1/ε2_at_633_nm": 0.72, "colour_CIELAB": {"L*": 87, "a*": 1, "b*": 4, "C*": 4}, "sunlight_absorbed_by_an_opaque_piece_percent": 31, "daylight_through_a_10_nm_film_percent": 20, "width_of_hyperbolic_range_eV": 0.0, "absorption_of_a_small_sphere_in_water_um2_per_um3": {"400 to 700 nm": 15, "700 to 1350 nm": 3.5}, "mean_interband_ε2_from_800_to_2500_nm": 43}, "ground_state": {"method": "r²SCAN", "program": "dft", "energy_above_hull_meV_per_atom": 40, "magnetic_order": "none"}, "notes_on_the_results": {"notes": ["The free electrons' plasma energy is 4.69 eV (4.6 across c and 4.8 along c). With the transitions between bands, the lowest plasmon lies at 11.91 eV, where the mean ε₁ rises through zero and ε₂, with the free electrons' part, is 1.1.", "The mean ε₂ of the transitions between bands is already over 1 at 0.3 eV, the lowest energy that is looked at, so no onset is given. A clear window, in which it stays under 1 just above the plasmon, is looked for only where the plasmon lies under 5 eV.", "At 633 nm, depending on the polarisation, it reflects 75% across c and 70% along c, a contrast of 5 points.", "The absorption of a small sphere of it in water has no strong, clear peak between 0.5 and 5 eV, but rises to 102 μm² per μm³ by 5 eV. The sphere's plasmon needs ε₁ near −3.5 and a small ε₂.", "From 0.90 eV to 1.63 eV, ε₁ is negative for one polarisation and positive for another. But to count as hyperbolic it has to be larger in size than ε₂ in both, and no such range is 0.05 eV wide. Within that stretch it comes nearest at 1.04 eV, where ε is 6.3 + 41i across c and −30 + 43i along c."]}, "run_times": {"this_property": ["r²SCAN single point with independent-particle optics (16 atoms, 288 k-points, 232 bands, k·p interpolation between the k-points): 2.4 min on 4 vCPUs (Intel Xeon 6975P-C)."]}}